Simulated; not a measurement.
{"series": "Binding of C₃H₂O₄²⁻, to give Cu(II) with n × malonate, at a net charge of +2 − 2n", "what_changes": "the number of ligands, n", "about": "These values are gathered from the members' own records, and the series may have further members that aren't given here. A pair of members is compared in the methods that have both. The methods disagree on it if two put it in opposite orders, each by more than any stated margin, and it's otherwise too close to tell if one is within that margin. Signs are counted likewise. A percentage is null where the mean size is within the margin. Agreement between methods doesn't show that they're right.", "quantities": [{"quantity": "log₁₀ K of binding, with 12 outer waters", "methods_and_checks": ["Single points in def2-TZVPD and SMD water, with any CCSD(T) in a local approximation (DLPNO) and near its basis limit, on B3LYP-D4's structures and vibrations of the lowest forms that a learned potential proposed, at 25 °C. Any CCSD(T) has ωB97M-V's outer waters. All methods share their arrangements, which scatter by about 6 kJ/mol a solute, so small differences between members may be chance. Against 553 binding constants that were measured, or follow from measured constants, ωB97M-V's values with 12 outer waters were 2.5 powers of ten off on average (50% of their mean size), with a mean error of +1.8. The other methods' average misses were: PBE0-D3(BJ) 3.3, r²SCAN-D4 2.9, CCSD(T) 2.5 (on 131). Between like-charged cases that differ only in the ion or the ligand, the 2741 changes were off by 67% of their measured mean size, and 92% of the 1754 of a power of ten or more had the right sign. Within one oxidation state, the 2708 changes were off by 67% of their measured mean size, and 92% of the 1736 of a power of ten or more had the right sign. The check of ωB97M-V, whose marks were 2 powers of ten, 50% and 85%, was missed."], "members": [{"member": "n = 1", "note": "[Cu(H₂O)₆]²⁺ + C₃H₂O₄²⁻ ⇌ [Cu(C₃H₂O₄)(H₂O)₃] + 3 H₂O.", "ωB97M-V": 9.5, "PBE0-D3(BJ)": 11.7, "r²SCAN-D4": 11.0}, {"member": "n = 2", "note": "[Cu(C₃H₂O₄)(H₂O)₃] + C₃H₂O₄²⁻ ⇌ [Cu(C₃H₂O₄)₂(H₂O)]²⁻ + 2 H₂O.", "ωB97M-V": 0.8, "PBE0-D3(BJ)": 1.6, "r²SCAN-D4": 1.3}], "agreement": {"margin": 0.5, "all methods": {"on_each_member's_sign": {"agree": 2, "disagree": 0}, "on_each_pair's_order": {"agree": 1, "disagree": 0}}, "PBE0-D3(BJ) against ωB97M-V": {"on_each_member's_sign": {"agree": 2, "disagree": 0}, "on_each_pair's_order": {"agree": 1, "disagree": 0}, "mean_difference": 1.5, "mean_absolute_difference_as_percent_of_the_mean_size": 29.1, "mean_absolute_difference_in_changes_between_members_as_percent_of_their_mean_size": 16.1}, "r²SCAN-D4 against ωB97M-V": {"on_each_member's_sign": {"agree": 2, "disagree": 0}, "on_each_pair's_order": {"agree": 1, "disagree": 0}, "mean_difference": 1.0, "mean_absolute_difference_as_percent_of_the_mean_size": 19.4, "mean_absolute_difference_in_changes_between_members_as_percent_of_their_mean_size": 11.5}}}, {"quantity": "log₁₀ K of binding, with no outer waters", "methods_and_checks": ["Single points in def2-TZVPD and SMD water, with any CCSD(T) in a local approximation (DLPNO) and near its basis limit, on B3LYP-D4's structures and vibrations of the lowest forms that a learned potential proposed, at 25 °C. Each species' form was chosen by ωB97M-V, allowing for outer waters, and so needn't be its lowest without them, or in another method. Against 553 binding constants that were measured, or follow from measured constants, ωB97M-V's values with no outer waters were 9.3 powers of ten off on average (185% of their mean size), with a mean error of +9.3. The other methods' average misses were: PBE0-D3(BJ) 10.0, r²SCAN-D4 10.1, LC-ωPBE-D3(BJ) 10.4, CCSD(T) 9.1 (on 188). Between like-charged cases that differ only in the ion or the ligand, the 2741 changes were off by 121% of their measured mean size, and 93% of the 1754 of a power of ten or more had the right sign. Within one oxidation state, the 2708 changes were off by 120% of their measured mean size, and 93% of the 1736 of a power of ten or more had the right sign. The check of ωB97M-V, whose marks were 2 powers of ten, 50% and 85%, was missed."], "members": [{"member": "n = 1", "note": "[Cu(H₂O)₆]²⁺ + C₃H₂O₄²⁻ ⇌ [Cu(C₃H₂O₄)(H₂O)₃] + 3 H₂O.", "ωB97M-V": 18.6, "PBE0-D3(BJ)": 19.8, "r²SCAN-D4": 21.0, "LC-ωPBE-D3(BJ)": 20.7}, {"member": "n = 2", "note": "[Cu(C₃H₂O₄)(H₂O)₃] + C₃H₂O₄²⁻ ⇌ [Cu(C₃H₂O₄)₂(H₂O)]²⁻ + 2 H₂O.", "ωB97M-V": 12.3, "PBE0-D3(BJ)": 12.6, "r²SCAN-D4": 13.4, "LC-ωPBE-D3(BJ)": 13.0}], "agreement": {"margin": 0.5, "all methods": {"on_each_member's_sign": {"agree": 2, "disagree": 0}, "on_each_pair's_order": {"agree": 1, "disagree": 0}}, "PBE0-D3(BJ) against ωB97M-V": {"on_each_member's_sign": {"agree": 2, "disagree": 0}, "on_each_pair's_order": {"agree": 1, "disagree": 0}, "mean_difference": 0.75, "mean_absolute_difference_as_percent_of_the_mean_size": 4.9, "mean_absolute_difference_in_changes_between_members_as_percent_of_their_mean_size": 14.3}, "r²SCAN-D4 against ωB97M-V": {"on_each_member's_sign": {"agree": 2, "disagree": 0}, "on_each_pair's_order": {"agree": 1, "disagree": 0}, "mean_difference": 1.75, "mean_absolute_difference_as_percent_of_the_mean_size": 11.3, "mean_absolute_difference_in_changes_between_members_as_percent_of_their_mean_size": 20.6}, "LC-ωPBE-D3(BJ) against ωB97M-V": {"on_each_member's_sign": {"agree": 2, "disagree": 0}, "on_each_pair's_order": {"agree": 1, "disagree": 0}, "mean_difference": 1.4, "mean_absolute_difference_as_percent_of_the_mean_size": 9.1, "mean_absolute_difference_in_changes_between_members_as_percent_of_their_mean_size": 22.2}}}, {"quantity": "the product's shortest bond from the centre to that ligand, in Å", "methods_and_checks": ["B3LYP-D4 in C-PCM water, with no outer waters. Each species' form was chosen by ωB97M-V, allowing for outer waters, and so needn't be its lowest without them, or in another method."], "members": [{"member": "n = 1", "note": "In [Cu(C₃H₂O₄)(H₂O)₃].", "B3LYP-D4": 1.936}, {"member": "n = 2", "note": "In [Cu(C₃H₂O₄)₂(H₂O)]²⁻.", "B3LYP-D4": 1.972}]}]}